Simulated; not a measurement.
{"material": "amorphous SiO₂/largely crystalline HfO₂ with an oxide layer of 50% Ce and 50% Sr", "family": "dipole layers between amorphous silica and largely crystalline hafnia", "design": {"dopant": "Sr", "codopant": "Ce", "share": 50}, "added_cations_1e14_per_cm2": {"Ce": 3.63, "Sr": 3.63}, "method": "Learned potentials made this structure. NEP89 quenched the two films, and PET-MAD relaxed them, and then, with every mass set to 25 u, melted the middle of the stack at 5000 K, held it at 3200 K for 4.5 ps, cooled it to 1400 K in 9 ps and then to 100 K, and relaxed it. r²SCAN at 500 eV (PAW, Γ point, dipole correction) then relaxed it for up to 12 steps, towards 0.12 eV/Å. Atoms tagged 0 stayed where the potentials put them, and those tagged 2 moved as one body. The undoped stacks' and crystalline oxides' values were calculated beforehand in the DFT code, with the same PAW files. A threshold shift is the vacuum step of a blank, which is the same stack with a layer of HfO₂, less this stack's.", "check_against_measurements": "This method missed its check: for six elements, differences between mean shifts were 0.32 V off, where 0.25 was allowed and predicting no change gives 0.44. That supports a large change's direction, and not its size. The other quantities are unchecked. No measured shift was compared for Ce. Measured with Sr alone, in other stacks: the most negative of five caps of unknown dose (Kirsch et al., Applied Physics Letters, 2008), whose shifts were 0.25 to 0.6 V in size (Sivasubramani et al., VLSI Symposium 2007).", "limits": "There is no silicon channel, gate metal or fixed charge, and the layer was put at the interface by hand. The potentials have no explicit long-range electrostatics. PET-MAD's energies favour large dipoles more than r²SCAN's do, so it probably exaggerates differences between layers. The slab's free faces can set its gap. The melt's height is fixed by an assumed volume for each oxide, which the added thickness mostly repeats.", "note": "This is one small glass. Its step scatters from glass to glass by 0.6 to 1.2 V, depending on the layer, so only the mean of many is a prediction. A state's shares are as the DFT code divides it among the atoms, and another division would give other shares.", "zero_of_the_shifts": "The blank only adds HfO₂ to HfO₂, which should shift nothing, yet its vacuum step lies 0.26 ± 0.05 V from that of the stack with no layer, for an unknown cause. So the zero of these shifts is unsure by about that much, and those from the blank were mostly more negative than the measured ones.", "threshold_shift_of_all_cells_V": {"mean": -0.709, "standard_error": 0.071, "cells": 123, "mean_from_the_stack_with_no_layer": -0.44}, "r2SCAN": {"vacuum_step_hafnia_less_silica_eV": -1.136, "slab_gap_eV": 1.341, "highest_filled_state_shares": {"O": 0.94, "Si": 0.03, "Hf": 0.0, "Ce": 0.01, "Sr": 0.01}, "lowest_empty_state_shares": {"O": 0.04, "Si": 0.0, "Hf": 0.0, "Ce": 0.95, "Sr": 0.0}, "threshold_shift_V": -0.456, "largest_force_left_eV_per_angstrom": 0.116, "dopants": {"Ce": {"effective_coordination_number": 4.27, "oxygen_bond_angstrom": 2.163, "share_of_its_oxygens_on_Si": 0.61, "share_of_its_oxygens_on_Hf": 0.39}, "Sr": {"effective_coordination_number": 5.82, "oxygen_bond_angstrom": 2.558, "share_of_its_oxygens_on_Si": 0.57, "share_of_its_oxygens_on_Hf": 0.57}}, "Si_O_Si_bridges": 40, "oxygens_on_one_Si": 16, "O_O_bonds": 0}, "structure_from_the_learned_potentials": {"cell_angstrom": [10.5, 10.5, 29.0], "elements": "O O O Si O Si O Si O O O Si Si O Si O Si O O Si O O O Si Si O O O Si Si O Si O Si O Si O Si O Si O O Si O Si O O O O Si O O O O O O O O O O Si O Si O Si O O O O O Si O O O O O Hf O Hf Hf Hf Hf O O O O Hf O O Hf O O Hf O O Hf O O Hf O O O Hf O O O O Hf O Hf Hf O O O Hf O Hf O Hf O Hf O O Hf O O O O O O O O O O Hf Hf O Hf O Hf O O Hf O Ce Sr O Ce Sr O O O Ce O O O O O Ce Sr O O Sr O", "tags": "00010110010111000001011011011100011010101001101101001010110000110101000111112111221121212222221222112111212122122211121211122221211211212212211211111111111111111111", "positions_angstrom": [[5.747, 2.725, 7.587], [1.735, 3.892, 5.618], [0.318, 4.396, 7.764], [6.194, 3.136, 9.128], [6.294, 5.914, 7.447], [1.44, 1.6, 15.469], [3.328, 2.274, 11.291], [0.259, 4.372, 6.137], [9.318, 0.576, 5.356], [1.92, 5.717, 14.35], [5.131, 6.697, 5.351], [9.702, 8.532, 11.058], [0.845, 4.934, 9.208], [4.455, 6.408, 14.916], [8.843, 1.992, 6.016], [10.344, 5.91, 5.734], [7.461, 5.685, 8.549], [9.013, 8.357, 5.996], [1.593, 8.544, 7.72], [6.863, 8.013, 10.465], [6.5, 4.325, 5.396], [5.746, 8.896, 9.646], [9.661, 9.83, 12.043], [5.953, 2.95, 5.998], [1.646, 8.009, 9.233], [6.517, 7.904, 12.014], [3.918, 0.04, 8.583], [2.05, 3.97, 9.741], [9.631, 5.502, 11.722], [4.321, 8.962, 8.915], [9.634, 3.344, 5.527], [9.035, 6.769, 6.198], [1.346, 0.962, 8.389], [3.477, 3.735, 10.549], [6.493, 3.056, 12.938], [6.416, 5.857, 5.817], [0.532, 8.733, 10.137], [2.049, 9.017, 6.238], [6.612, 2.096, 10.307], [10.226, 0.905, 8.42], [6.958, 6.483, 9.861], [4.352, 7.884, 7.69], [3.193, 3.701, 6.346], [1.501, 6.421, 9.149], [3.322, 5.297, 15.112], [0.735, 9.336, 5.38], [3.077, 8.496, 9.893], [2.56, 1.094, 14.343], [9.304, 1.963, 7.586], [6.952, 1.886, 11.949], [8.743, 6.346, 7.771], [9.842, 10.011, 7.693], [10.053, 5.045, 10.186], [4.4, 3.028, 5.433], [8.35, 8.612, 10.171], [3.531, 5.275, 6.827], [4.841, 3.897, 9.676], [7.164, 0.51, 17.725], [7.236, 1.981, 5.681], [2.794, 10.474, 6.345], [9.833, 9.723, 6.093], [7.792, 6.409, 5.243], [9.874, 0.908, 11.566], [8.643, 1.822, 12.122], [3.943, 6.858, 6.453], [9.766, 0.961, 9.946], [7.516, 4.09, 8.866], [9.9, 7.135, 11.843], [2.828, 7.73, 5.64], [3.059, 2.506, 7.468], [2.815, 0.906, 7.698], [6.402, 0.448, 12.461], [2.144, 0.362, 19.563], [5.801, 0.364, 19.831], [6.02, 5.272, 16.964], [7.072, 7.303, 14.707], [0.501, 5.694, 23.327], [2.686, 5.185, 16.616], [9.306, 3.923, 18.033], [0.492, 1.496, 19.692], [2.252, 8.358, 22.222], [7.5, 5.695, 23.327], [0.467, 2.758, 18.151], [0.552, 0.401, 16.151], [7.502, 6.947, 21.743], [9.409, 0.545, 18.874], [9.25, 8.358, 22.225], [5.718, 2.83, 20.173], [7.499, 4.223, 21.939], [5.747, 3.107, 22.229], [0.5, 9.473, 21.939], [9.249, 4.547, 23.754], [7.502, 0.442, 23.333], [7.498, 1.696, 21.751], [3.729, 3.845, 14.522], [0.5, 0.441, 23.333], [5.755, 9.795, 23.754], [2.25, 4.544, 23.756], [5.846, 7.144, 16.243], [2.297, 2.882, 20.037], [7.503, 9.476, 21.936], [5.965, 5.787, 19.822], [7.537, 7.059, 19.586], [3.999, 9.503, 13.007], [5.745, 1.739, 23.705], [5.65, 9.267, 15.928], [2.248, 6.987, 23.694], [0.308, 6.9, 19.487], [5.75, 6.99, 23.697], [3.999, 5.694, 23.325], [4.011, 1.383, 19.58], [3.997, 4.221, 21.937], [9.248, 9.793, 23.757], [9.252, 1.737, 23.705], [2.323, 3.757, 18.11], [9.267, 8.105, 20.107], [5.597, 4.262, 18.602], [2.248, 1.734, 23.708], [9.002, 0.589, 16.707], [5.748, 4.549, 23.751], [5.788, 9.559, 18.17], [7.398, 3.265, 18.379], [7.116, 7.91, 17.822], [2.248, 3.104, 22.232], [0.5, 6.946, 21.742], [4.0, 6.947, 21.741], [2.253, 9.792, 23.752], [0.628, 2.782, 14.684], [9.253, 6.988, 23.699], [8.881, 2.467, 16.466], [4.348, 7.864, 17.831], [0.5, 1.694, 21.75], [2.201, 7.736, 19.929], [8.939, 5.692, 19.133], [9.248, 3.106, 22.23], [4.114, 6.94, 19.612], [3.997, 1.695, 21.75], [5.753, 8.358, 22.222], [0.787, 5.219, 18.375], [4.002, 0.442, 23.332], [4.005, 9.474, 21.938], [9.249, 2.828, 20.121], [7.475, 1.601, 19.558], [0.5, 4.221, 21.94], [1.943, 3.573, 13.071], [2.215, 9.415, 17.651], [2.374, 2.276, 16.611], [0.589, 6.189, 16.149], [5.859, 5.5, 12.739], [8.212, 10.354, 15.048], [4.251, 2.812, 18.076], [0.825, 1.373, 12.08], [6.76, 9.288, 13.911], [4.183, 0.214, 17.855], [0.169, 4.64, 12.648], [3.644, 5.121, 19.042], [9.472, 5.028, 16.278], [3.476, 4.773, 11.789], [2.915, 0.227, 12.174], [8.76, 3.506, 14.145], [5.744, 8.291, 20.062], [0.429, 7.741, 17.649], [4.604, 1.709, 15.786], [8.201, 5.142, 12.268]]}, "structure_after_r2SCAN": {"cell_angstrom": [10.5, 10.5, 29.0], "elements": "O O O Si O Si O Si O O O Si Si O Si O Si O O Si O O O Si Si O O O Si Si O Si O Si O Si O Si O Si O O Si O Si O O O O Si O O O O O O O O O O Si O Si O Si O O O O O Si O O O O O Hf O Hf Hf Hf Hf O O O O Hf O O Hf O O Hf O O Hf O O Hf O O O Hf O O O O Hf O Hf Hf O O O Hf O Hf O Hf O Hf O O Hf O O O O O O O O O O Hf Hf O Hf O Hf O O Hf O Ce Sr O Ce Sr O O O Ce O O O O O Ce Sr O O Sr O", "tags": "00010110010111000001011011011100011010101001101101001010110000110101000111112111221121212222221222112111212122122211121211122221211211212212211211111111111111111111", "positions_angstrom": [[5.747, 2.725, 7.587], [1.735, 3.892, 5.618], [0.318, 4.396, 7.764], [6.18, 3.163, 9.112], [6.294, 5.914, 7.447], [1.46, 1.651, 15.288], [3.354, 2.306, 11.223], [0.259, 4.372, 6.137], [9.318, 0.576, 5.356], [1.875, 5.827, 14.138], [5.131, 6.697, 5.351], [9.705, 8.555, 11.034], [0.846, 4.952, 9.188], [4.399, 6.514, 14.706], [8.843, 1.992, 6.016], [10.344, 5.91, 5.734], [7.461, 5.685, 8.549], [9.013, 8.357, 5.996], [1.593, 8.544, 7.72], [6.863, 8.049, 10.399], [6.5, 4.325, 5.396], [5.78, 8.946, 9.562], [9.703, 9.845, 12.027], [5.953, 2.95, 5.998], [1.67, 8.0, 9.227], [6.438, 7.94, 11.92], [3.918, 0.04, 8.583], [2.011, 3.946, 9.72], [9.572, 5.536, 11.659], [4.33, 8.97, 8.895], [9.634, 3.344, 5.527], [9.035, 6.769, 6.198], [1.346, 0.962, 8.389], [3.471, 3.764, 10.48], [6.448, 3.063, 12.936], [6.416, 5.857, 5.817], [0.548, 8.712, 10.128], [2.049, 9.017, 6.238], [6.56, 2.123, 10.291], [10.226, 0.905, 8.42], [6.958, 6.515, 9.83], [4.352, 7.884, 7.69], [3.193, 3.701, 6.346], [1.56, 6.411, 9.127], [3.274, 5.401, 14.888], [0.735, 9.336, 5.38], [3.1, 8.494, 9.888], [2.567, 1.202, 14.122], [9.304, 1.963, 7.586], [6.876, 1.901, 11.922], [8.743, 6.346, 7.771], [9.842, 10.011, 7.693], [10.045, 5.109, 10.137], [4.4, 3.028, 5.433], [8.352, 8.659, 10.154], [3.531, 5.275, 6.827], [4.834, 3.958, 9.617], [7.208, 0.525, 17.502], [7.236, 1.981, 5.681], [2.794, 10.474, 6.345], [9.833, 9.723, 6.093], [7.792, 6.409, 5.243], [9.842, 0.928, 11.546], [8.565, 1.783, 12.09], [3.943, 6.858, 6.453], [9.735, 0.95, 9.931], [7.516, 4.09, 8.866], [9.839, 7.163, 11.831], [2.828, 7.73, 5.64], [3.059, 2.506, 7.468], [2.815, 0.906, 7.698], [6.243, 0.49, 12.381], [2.171, 0.406, 19.283], [5.816, 0.395, 19.591], [5.993, 5.213, 16.65], [7.043, 7.264, 14.518], [0.523, 5.723, 23.066], [2.642, 5.276, 16.388], [9.324, 3.944, 17.828], [0.523, 1.531, 19.436], [2.274, 8.387, 21.961], [7.522, 5.723, 23.066], [0.498, 2.804, 17.897], [0.606, 0.422, 15.936], [7.524, 6.976, 21.482], [9.458, 0.556, 18.639], [9.272, 8.386, 21.964], [5.734, 2.858, 19.913], [7.521, 4.252, 21.678], [5.77, 3.136, 21.968], [0.522, 9.502, 21.678], [9.271, 4.575, 23.493], [7.524, 0.471, 23.072], [7.52, 1.725, 21.49], [3.686, 3.943, 14.328], [0.522, 0.47, 23.072], [5.777, 9.824, 23.493], [2.272, 4.573, 23.495], [5.846, 7.119, 16.056], [2.32, 2.919, 19.78], [7.525, 9.504, 21.674], [5.987, 5.829, 19.548], [7.564, 7.097, 19.343], [3.922, 9.498, 12.972], [5.767, 1.768, 23.444], [5.667, 9.282, 15.718], [2.271, 7.016, 23.433], [0.327, 6.942, 19.256], [5.772, 7.018, 23.436], [4.021, 5.723, 23.064], [4.035, 1.424, 19.323], [4.019, 4.25, 21.676], [9.27, 9.822, 23.496], [9.274, 1.766, 23.444], [2.343, 3.809, 17.874], [9.29, 8.144, 19.848], [5.618, 4.293, 18.359], [2.27, 1.763, 23.446], [9.038, 0.595, 16.495], [5.77, 4.578, 23.49], [5.811, 9.59, 17.933], [7.413, 3.299, 18.144], [7.134, 7.915, 17.568], [2.27, 3.133, 21.97], [0.522, 6.975, 21.48], [4.023, 6.976, 21.48], [2.275, 9.821, 23.491], [0.611, 2.836, 14.558], [9.275, 7.016, 23.438], [8.902, 2.469, 16.274], [4.363, 7.888, 17.584], [0.522, 1.723, 21.488], [2.221, 7.777, 19.667], [8.95, 5.729, 18.892], [9.27, 3.135, 21.969], [4.135, 6.97, 19.365], [4.019, 1.724, 21.488], [5.775, 8.387, 21.961], [0.779, 5.272, 18.129], [4.024, 0.47, 23.071], [4.027, 9.503, 21.677], [9.274, 2.86, 19.852], [7.484, 1.63, 19.311], [0.522, 4.25, 21.678], [1.884, 3.605, 12.925], [2.268, 9.442, 17.393], [2.42, 2.321, 16.395], [0.547, 6.249, 15.933], [5.816, 5.554, 12.634], [8.26, 10.357, 14.853], [4.274, 2.858, 17.828], [0.783, 1.455, 12.016], [6.71, 9.3, 13.781], [4.224, 0.26, 17.594], [0.072, 4.681, 12.615], [3.662, 5.161, 18.791], [9.447, 5.054, 16.058], [3.431, 4.829, 11.688], [2.912, 0.237, 12.073], [8.717, 3.548, 14.036], [5.764, 8.327, 19.801], [0.438, 7.793, 17.413], [4.658, 1.838, 15.536], [8.123, 5.151, 12.12]]}, "run_times": ["melt and quench of 2 cells with the learned potential PET-MAD, 64 runs (164 atoms): 2,319 to 6,924 s each on 4 vCPUs (AMD EPYC, Intel Xeon).", "r²SCAN relaxation, 128 runs (164 atoms): 512 to 8,379 s each on 16 vCPUs (AMD EPYC, Intel Xeon).", "HSE06 single point, 4 runs (164 atoms): 915 to 1,430 s each on 16 vCPUs (Intel Xeon)."]}